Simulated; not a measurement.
{"series": "Au on Si's site in 4H-SiC, at each charge, as a scatterer of heat", "what_changes": "the charge", "about": "These values are gathered from the members' own records, and the series may have further members that aren't given here. A pair of members is compared in the methods that have both. The methods disagree on it if two put it in opposite orders, each by more than any stated margin, and it's otherwise too close to tell if one is within that margin. Signs are counted likewise. A percentage is null where the mean size is within the margin. Agreement between methods doesn't show that they're right.", "quantities": [{"quantity": "the thermal resistivity that 1e20 defects per cm³ add at 300 K, in m K/kW", "methods_and_checks": ["Each value is from VASP's force constants in that method, our T-matrix for one defect, and phono3py's Boltzmann equation, with our own sum over the three lowest branches. HSE06 and PBEsol take part of their force constants from r²SCAN, so the three aren't independent. Scattering by free carriers is left out, and for dopants that give them the measured added resistivity is typically four times r²SCAN's. For other impurities r²SCAN's is typically off by a factor of 1.6, either way. Both missed our pass mark of 1.5. Defects nearly always lower the conductivity, so the tally of signs says little here."], "members": [{"member": "a charge of 0", "note": "It's at 2b (0.3333, 0.6667, 0.25).", "r²SCAN": 5.26, "HSE06": 5.22, "PBEsol": 5.56}, {"member": "a charge of −1", "note": "It's rough in r²SCAN and HSE06, for a reason that its own record gives. It's at 2b (0.3333, 0.6667, 0.25).", "r²SCAN": 9.12, "HSE06": 7.83}], "agreement": {"all methods": {"on_each_member's_sign": {"agree": 2, "disagree": 0}, "on_each_pair's_order": {"agree": 1, "disagree": 0}}, "HSE06 against r²SCAN": {"on_each_member's_sign": {"agree": 2, "disagree": 0}, "on_each_pair's_order": {"agree": 1, "disagree": 0}, "mean_difference": -0.665, "mean_absolute_difference_as_percent_of_the_mean_size": 9.2, "mean_absolute_difference_in_changes_between_members_as_percent_of_their_mean_size": 32.4}}}, {"quantity": "the fall in the conductivity, as a mean over directions, at 300 K with 1e20 defects per cm³, in per cent", "methods_and_checks": ["Each value is from VASP's force constants in that method, our T-matrix for one defect, and phono3py's Boltzmann equation, with our own sum over the three lowest branches. HSE06 and PBEsol take part of their force constants from r²SCAN, so the three aren't independent. Scattering by free carriers is left out, and for dopants that give them the measured added resistivity is typically four times r²SCAN's. For other impurities r²SCAN's is typically off by a factor of 1.6, either way. Both missed our pass mark of 1.5. Defects nearly always lower the conductivity, so the tally of signs says little here."], "members": [{"member": "a charge of 0", "note": "It's at 2b (0.3333, 0.6667, 0.25).", "r²SCAN": 68.4, "HSE06": 70.3, "PBEsol": 69.8}, {"member": "a charge of −1", "note": "It's rough in r²SCAN and HSE06, for a reason that its own record gives. It's at 2b (0.3333, 0.6667, 0.25).", "r²SCAN": 79.0, "HSE06": 78.0}], "agreement": {"margin": 1.0, "all methods": {"on_each_member's_sign": {"agree": 2, "disagree": 0}, "on_each_pair's_order": {"agree": 1, "disagree": 0}}, "HSE06 against r²SCAN": {"on_each_member's_sign": {"agree": 2, "disagree": 0}, "on_each_pair's_order": {"agree": 1, "disagree": 0}, "mean_difference": 0.45, "mean_absolute_difference_as_percent_of_the_mean_size": 2.0, "mean_absolute_difference_in_changes_between_members_as_percent_of_their_mean_size": 27.4}}}, {"quantity": "the guest's mean stiffness against being moved alone, as a change in per cent from that of the atom that it replaces", "methods_and_checks": ["Each value is from VASP's force constants in that method, our T-matrix for one defect, and phono3py's Boltzmann equation, with our own sum over the three lowest branches. HSE06 and PBEsol take part of their force constants from r²SCAN, so the three aren't independent. Scattering by free carriers is left out, and for dopants that give them the measured added resistivity is typically four times r²SCAN's. For other impurities r²SCAN's is typically off by a factor of 1.6, either way. Both missed our pass mark of 1.5."], "members": [{"member": "a charge of 0", "note": "It's at 2b (0.3333, 0.6667, 0.25).", "r²SCAN": -52.0, "HSE06": -51.0, "PBEsol": -48.0}, {"member": "a charge of −1", "note": "It's rough in r²SCAN and HSE06, for a reason that its own record gives. It's at 2b (0.3333, 0.6667, 0.25).", "r²SCAN": -55.0, "HSE06": -53.0}], "agreement": {"margin": 2.0, "all methods": {"on_each_member's_sign": {"agree": 2, "disagree": 0}, "on_each_pair's_order": {"agree": 0, "disagree": 0, "too_close_to_tell": 1}}, "HSE06 against r²SCAN": {"on_each_member's_sign": {"agree": 2, "disagree": 0}, "on_each_pair's_order": {"agree": 0, "disagree": 0, "too_close_to_tell": 1}, "mean_difference": 1.5, "mean_absolute_difference_as_percent_of_the_mean_size": 2.8, "mean_absolute_difference_in_changes_between_members_as_percent_of_their_mean_size": 33.3}}}]}